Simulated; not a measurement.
{"formula": "Ti2GaN", "space_group": "P6_3/mmc", "property": "the elastic constants, and the bulk, shear and Young's moduli", "method": {"name": "small strains, starting from the crystal as relaxed in vdW-DF3-opt2", "program": "VASP 6.6.1", "run_in": "vdW-DF3-opt2", "as_run": ["VASP strained the relaxed crystal, in vdW-DF3-opt2."], "in_general": "The cell is strained slightly along each independent direction, its atoms are relaxed, and the elastic constants are read from the stresses, in the ground state's own method and magnetic order. The moduli are Hill's means for a dense polycrystal at 0 K. They say how a perfect crystal gives at first, and nothing of when it yields or breaks. Our DFT code, VASP or ABINIT gives the forces and stresses, and our own scripts fit the constants to them. Outside our DFT code they also relax the atoms, and they correct VASP's stress for its cutoff."}, "notes": ["VASP strained the relaxed crystal, in vdW-DF3-opt2."], "structure": {"cell": {"a": 2.996, "c": 13.225}, "sites": [["Ti", "4f", "1/3", "2/3", 0.5867], ["Ga", "2c", "1/3", "2/3", 0.25], ["N", "2a", 0, 0, 0]], "relaxed_in": "vdW-DF3-opt2", "starting_structure": "a calculated one from the Materials Project"}, "values": {"bulk_modulus_in_GPa": 165, "shear_modulus_in_GPa": 113, "Young's_modulus_in_GPa": 276}, "notes_on_the_results": {"notes": ["Elastic constants in GPa (atoms relaxed under strains of about 2%, x along a and y in the plane of a and b): C₁₁ = 309, C₁₂ = 82.7, C₁₃ = 104, C₃₃ = 287, C₄₄ = 125.", "A polycrystal, by Hill's mean: bulk modulus 165 GPa, shear modulus 113 GPa, Young's modulus 276 GPa, Poisson's ratio 0.22."]}, "run_times": {"this_calculation": ["The learned potential PET-OMat, finite-difference Hessian to precondition DFT's relaxation, 4 runs (8 atoms): 13 s each on 4 vCPUs (AMD EPYC), summing to 52 s.", "VASP, vdW-DF3-opt2 relaxation in a fixed cell for the elastic constants, 4 runs (8 atoms, 2,645 k-points, 3 steps): 6.8 to 44 min each on 16 vCPUs (AMD EPYC), summing to 99 min.", "Together these used 27 vCPU-hours."]}}